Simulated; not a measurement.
{"formula": "Sc2(SeO3)2(SeO4)", "space_group": "P2_1/c", "property": "point defect", "of": {"defect": "Cl on O's site", "site": ["O", "4e", 0.2294, 0.5282, 0.4784]}, "method": {"name": "r²SCAN supercell at one k-point, searched from several starting structures in PBEsol, corrected for its size, and set against HSE06's band edges", "program": "VASP 6.6.1, with our DFT code for the band edges and the permittivity, and pydefect 0.10.1 for the correction", "known_error": "Twenty donors' levels were 0.15 eV from measured ones on average, but the seven deeper than 0.1 eV were 0.4 off and the worst 1.4; formation energies were 0.5 eV off for Schottky and Frenkel pairs, nearly all in halides, and a like calculation of neutral oxygen vacancies was 0.8 eV off."}, "notes": ["The remaining notes are on the crystal's structure and ground state.", "The gap in r²SCAN is typically 20 to 30% too narrow, by our tests."], "caution": "Some of these results are doubtful; see the notes after them.", "structure": {"cell": {"a": 6.555, "b": 10.881, "c": 12.775, "beta": 104.01}, "sites": [["Sc", "4e", 0.1991, 0.1602, 0.409], ["Sc", "4e", 0.2688, 0.7093, 0.5368], ["Se", "4e", 0.1397, 0.6478, 0.7794], ["Se", "4e", 0.2869, 0.1039, 0.0454], ["Se", "4e", 0.3207, 0.5304, 0.1491], ["O", "4e", 0.0701, 0.1954, 0.0011], ["O", "4e", 0.0808, 0.2208, 0.7714], ["O", "4e", 0.0896, 0.5089, 0.815], ["O", "4e", 0.1236, 0.6305, 0.0864], ["O", "4e", 0.2294, 0.5282, 0.4784], ["O", "4e", 0.2734, 0.725, 0.8833], ["O", "4e", 0.2901, 0.6357, 0.6934], ["O", "4e", 0.3121, 0.0743, 0.5531], ["O", "4e", 0.4124, 0.1808, 0.9611], ["O", "4e", 0.4913, 0.1319, 0.3688]], "relaxed_in": "r²SCAN", "starting_structure": "a measured one from the Crystallography Open Database"}, "values": {"host_band_gap_eV": 5.67, "stable_charges": [1, 0, -1], "transition_levels": [{"charges": "+1/0", "above_valence_band_eV": 2.53, "below_conduction_band_eV": 3.13}, {"charges": "0/-1", "above_valence_band_eV": 3.42, "below_conduction_band_eV": 2.24}], "formation_energy_with_fermi_level_at_valence_band_top_eV": {"+1": -0.09, "0": 2.44, "-1": 5.87}, "formation_energy_with_fermi_level_in_mid_gap_eV": 2.44, "growth_for_these_energies": {"chemical_potentials_from_elements_at_0_K_eV": {"Cl": -1.2, "O": -0.54}, "in_equilibrium_with": ["Cl₂ gas at 1000 K and 1 bar", "solid Sc₂(SeO₃)₃ from the Materials Project"]}, "unpaired_electrons": {"+1": 0, "0": 1, "-1": 0}, "capture_of_a_carrier": {"charge_before": 1, "captures": "electron", "zero_phonon_line_eV": 3.13, "relaxation_energy_eV": 1.78, "mean_phonon_energy_meV": 48, "huang_rhys_factor": 37.4, "classical_barrier_to_nonradiative_capture_eV": 0.26, "emission_peak_if_radiative_eV": 1.35, "emission_width_at_300_K_eV": 0.8}}, "ground_state": {"method": "r²SCAN", "program": "our DFT code", "energy_above_hull_meV_per_atom": 0, "magnetic_order": "none"}, "notes_on_the_results": {"notes": ["Charges from +1 to −1 were calculated, in a supercell of 120 atoms whose images lie 12.7 Å apart. There, at one mean-value k-point, away from Γ, VASP relaxed 13 defect structures with PBEsol, and then, with r²SCAN, the best at each charge that the defect held. A relaxation stops, often at its first step in the second functional, once it is predicted to gain under 4 meV more in the first or 8 meV in the second, and that gain is counted. One that runs out of steps may have up to 50 meV left. The size correction (after Kumagai and Oba) uses a static permittivity of 6.9 to 11.3 by axis. Of three sites it is on the one that is lowest at a charge of +1, by 0.68 and 0.72 eV in PBEsol. Its other charges were started only there, and on another site its levels may differ. Of the ten sites that O has, only three were calculated.", "Aligned by the mean electrostatic potential, HSE06's valence-band top lies 0.61 eV below r²SCAN's, and its conduction-band bottom 0.59 eV above r²SCAN's, whose gap is 4.47 eV with the supercell's settings. Unless it is said below, a deep level stays put while those edges move, so its depth changes by that edge's shift.", "At a charge of +1, it has 1 Se at 2.27 Å and 1 Sc at 2.70 Å, where O had 1 Se at 1.67 Å and 1 Sc at 2.10 Å, and lies 0.8 Å off the site. At a charge of 0, with one unpaired electron and 58% of the atoms' spin on one Se, it has 1 Sc at 2.52 Å, 1 Se at 2.95 Å and 4 O at 2.99 to 3.05 Å, where O had 1 Se at 1.67 Å, 1 Sc at 2.10 Å and 4 O at 2.61 to 2.99 Å, and lies 1.1 Å off the site. At a charge of −1, it has 1 Sc at 2.50 Å and 2 O at 2.97 to 3.02 Å, where O had 1 Se at 1.67 Å, 1 Sc at 2.10 Å and 2 O at 2.83 to 2.99 Å (of which 1 Se is now 3.33 Å away), and lies 1.5 Å off the site, and one O atom has moved 0.8 Å away from the defect's site.", "By these energies the crystal can't form from O₂ at 1000 K and 1 bar (−1.10 eV for O), so the growth that needs the least of that gas is taken, whether or not it is the best.", "At a charge of +1 the defect can capture an electron from the conduction-band bottom, which frees 3.13 eV. The atoms then move, by 5.6 amu^½ Å in mass-weighted distance, and give 1.78 eV to phonons, so the emission peaks at 1.35 eV. Of that relaxation, 0.31 eV is the correction for the cell's size, mostly for the ions' polarisation beyond it. The motion and its forces are only those within the cell. By the forces that set off that motion, the phonons' mean energy is 48 meV, and so the Huang–Rhys factor is 37. That makes the band 0.69 eV wide at half its height in the cold, and 0.80 eV at 300 K. The two states' parabolas cross 0.26 eV up, which is the classical barrier to capture without light. Any error in HSE06's gap passes into these energies. Stiff modes rule the phonons' mean energy, so the Huang–Rhys factor is a lower bound. The electron is taken from its band's edge, though by this method it first traps itself in this crystal, by 1.77 eV, which would lower the zero-phonon line by as much. In our tests in GaN, this method's emission peaks were 0.15 to 0.9 eV too low.", "With the Fermi level less than 0.09 eV above the valence-band top its energy is below zero, so it would form until it had pushed the Fermi level back.", "Only the nearest neighbours are listed, so longer bonds may be left out. HSE06 often makes so wide a gap too narrow, by a few tenths of an eV or, in the widest, by over 2 eV, so levels may lie further from one edge or both than is given, and one just inside the true gap may be missed. The edges' error also passes into the formation energies of charged states, and of those with a shallow or localised carrier."]}, "run_times": {"this_property": ["Our DFT code, r²SCAN single point (60 atoms, 16 k-points): 17 s on 16 vCPUs (AMD EPYC).", "Our DFT code, HSE06 single point with band energies (60 atoms, 6 k-points, bands at 4 k-points): 6.6 min on 32 vCPUs (AMD EPYC).", "Our DFT code, r²SCAN single point with band energies (60 atoms, 30 k-points, bands at 4 k-points): 25 s on 16 vCPUs (AMD EPYC).", "Our DFT code, r²SCAN DFPT Γ-point phonons, permittivity and Born charges with their ground state (60 atoms, 16 k-points, further k-points of its own for the field's response): 7.9 min on 16 vCPUs (AMD EPYC).", "pydefect, finite-size charge corrections, 13 runs: 2 to 3 s each on 4 vCPUs, summing to 33 s.", "Its runs, timed or not, include those on the perfect crystal, and any on an element, but not those behind its hull of competing phases."]}}